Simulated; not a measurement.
{"material": "P4/nmm LaOF(101) on Im-3m Mo(110)", "what": "A dielectric film's permittivity, and the inverse capacitance of its ideal interface, calculated in r²SCAN+rVV10", "check_against_measurements": "The interface capacitance from this method failed its check against measurements, so it is only an ideal, abrupt interface's and shouldn't be taken for a real device's. On six measured capacitors it did worse than guessing, being about 60 m²/F too low for two of amorphous Al₂O₃, for which sapphire stood in, and from 7 too low to 9 too high for the others. The permittivities were far better than guessing, but also missed the bars that were set beforehand: the static one through a few crystals with soft modes, and the electronic one narrowly.", "cell": {"method": "Both lattices are from r²SCAN+rVV10 in VASP, and the electrode is strained to fit the film. This is the pair's smallest fit, whose faces needn't be those that would grow. The learned potential PET-MAD, with D3's dispersion, relaxed 32 placings and chose the endings and how the two lie. r²SCAN+rVV10 in our DFT code then relaxed the stack to 0.01 eV/Å, within any symmetry that it nearly had, and with the electrode's last 3 Å held where that potential left it. The DFT runs have no spin. It wasn't searched for unstable modes, and nothing tests whether the two would react.", "film": {"bulk_lattice_lengths_A": [4.059, 4.059, 5.797], "atoms": 84, "thickness_between_outer_atoms_A": 22.1, "plane_at_the_interface_before_relaxing": "2 O and 2 F"}, "electrode": {"bulk_lattice_lengths_A": [3.149, 3.149, 3.149], "atoms": 40, "thickness_between_outer_atoms_A": 8.9, "plane_at_the_interface_before_relaxing": "8 Mo", "strain_in_the_plane": "+4.2% and −1.7%"}, "shortest_distance_across": "1.97 Å, from the electrode's Mo to the film's O"}, "definitions": "The permittivity is along the film's normal. For a film of thickness t, 1/C per area is t/(ε ε₀) plus this one interface's inverse capacitance, and a capacitor's other interface adds its own. t counts from where the film would begin if all its atoms had the density of its middle, and each Å by which that plane is moved into the film adds 11.29/ε m²/F. A negative value only means that the film acts thinner than t. The added oxide thickness is the same quantity in Å of SiO₂. The electrode's imperfect screening is included. A small part of that, the Fermi level's rise within its bands, was worked out from its levels outside the program. Here t counts from 1.24 Å above the electrode's highest atom. Our DFT code's own output counts t from the input's dielectric_boundary, midway between the two sides, and lacks that small part, so it prints another value.", "with_relaxed_ions": {"method": "r²SCAN+rVV10, on 4×3 k-points with 0.15 eV of Gaussian smearing. A charged sheet over the film draws in 3×10¹² electrons per cm², and the values come from a straight line through the potential's change in the film. The ions relax in its field, at 0 K, with the film free along its normal and in shear but clamped in its plane. Constant forces cancel those that the first relaxation left.", "program": "Our DFT code (PAW, 500 eV)", "known_error": "The permittivity was a median of 4% from measurements at room temperature, on 39 crystals, but four of the five measured above 30 came out 18 to 110% too high. The inverse capacitance failed its check, and in trials on about 40 stacks a thicker film, a tighter relaxation or an electrode's finer k-mesh moved it by up to 0.8 m²/F, but for one that then fell into another structure.", "warnings": ["Some of these results are doubtful; see the notes after them."], "errors_from_the_lines_bend_and_any_leak_alone": {"permittivity": 0.2, "inverse_capacitance_m2_per_F": 0.2}, "static_permittivity": 13.7, "inverse_interface_capacitance_m2_per_F": -2.5, "added_oxide_thickness_A": -0.9, "notes_on_the_results": {"warnings": ["The gate stack's results may be inaccurate because the permittivity varies by 1.8% near the middle of the film. Use a thicker film of one material."]}}, "with_frozen_ions": {"method": "r²SCAN+rVV10, on 4×3 k-points with 0.15 eV of Gaussian smearing. A charged sheet over the film draws in 3×10¹² electrons per cm², and the values come from a straight line through the potential's change in the film. The ions are frozen.", "program": "Our DFT code (PAW, 500 eV)", "known_error": "The permittivity was 5% too high on average, against 36 measured crystals. This inverse capacitance wasn't compared with measurements. A k-mesh twice as fine moved it by up to 0.3 m²/F on ten electrodes. VASP repeated it within 0.5 on five of the six stacks that had a value in both codes.", "errors_from_the_lines_bend_and_any_leak_alone": {"permittivity": 0.006, "inverse_capacitance_m2_per_F": 0.07}, "electronic_permittivity": 3.42, "inverse_interface_capacitance_m2_per_F": -1.9, "added_oxide_thickness_A": -0.7}, "bulk_crystal": {"method": "The dielectric response of the film's bulk crystal in r²SCAN+rVV10, along the film's normal, at 0 K and in a fixed cell", "program": "our DFT code", "known_error": "Against measurements, the electronic value was 5% too high on average (41 crystals). The static one was a median of 5% off (43), but up to 60% too high where a mode is soft, and over three times too high in rutile.", "pressure_at_this_lattice_GPa": 0.3, "static_permittivity": 13.5, "electronic_permittivity": 3.42}, "structure": {"about": "As relaxed above. The first 84 atoms are the film's.", "cell_in_the_plane_A": [[0.0, 7.077], [-8.117, 0.0]], "symbols": "O F La La O F O F La La O F O F La La O F O F La La O F O F La La O F O F La La O F O F La La O F O F La La O F O F La La O F O F La La O F O F La La O F O F La La O F O F La La O F O F La La O F Mo Mo Mo Mo Mo Mo Mo Mo Mo Mo Mo Mo Mo Mo Mo Mo Mo Mo Mo Mo Mo Mo Mo Mo Mo Mo Mo Mo Mo Mo Mo Mo Mo Mo Mo Mo Mo Mo Mo Mo", "positions_A": "-1.99 5.97 38.50; -4.02 2.51 38.50; -4.02 5.01 37.83; -1.99 1.10 37.63; -4.02 0.09 36.89; -1.99 3.63 36.86; -1.99 1.25 35.26; -4.02 4.80 35.29; -4.02 0.23 34.53; -1.99 3.45 34.32; -4.02 2.42 33.59; -1.99 5.95 33.59; -1.99 3.58 31.92; -4.02 0.05 31.92; -4.02 2.56 31.20; -1.99 5.78 30.98; -4.02 4.75 30.25; -1.99 1.21 30.26; -1.99 5.91 28.59; -4.02 2.37 28.59; -4.02 4.88 27.87; -1.99 1.03 27.65; -4.01 0.00 26.93; -1.99 3.54 26.93; -1.98 1.17 25.26; -4.01 4.70 25.26; -4.01 0.14 24.54; -1.98 3.36 24.32; -4.01 2.32 23.59; -1.98 5.88 23.59; -1.98 3.53 21.94; -4.01 -0.07 21.94; -4.00 2.46 21.21; -1.97 5.71 20.97; -4.01 4.68 20.21; -1.98 1.12 20.37; -1.92 6.02 18.57; -4.01 1.94 18.72; -3.99 4.81 17.89; -1.97 1.00 17.63; -4.06 -0.07 16.83; -1.98 3.39 18.10; -6.05 5.97 38.50; -8.08 2.51 38.50; -8.08 5.01 37.83; -6.05 1.10 37.63; -8.08 0.09 36.89; -6.05 3.63 36.86; -6.05 1.25 35.26; -8.08 4.80 35.29; 0.04 0.23 34.53; -6.05 3.45 34.32; 0.04 2.42 33.59; -6.05 5.95 33.59; -6.05 3.58 31.92; 0.04 0.05 31.92; 0.04 2.56 31.20; -6.05 5.78 30.98; 0.04 4.75 30.25; -6.05 1.21 30.26; -6.04 5.91 28.59; 0.04 2.37 28.59; 0.04 4.88 27.87; -6.04 1.03 27.65; 0.04 0.00 26.93; -6.04 3.54 26.92; -6.04 1.17 25.26; 0.05 4.70 25.26; 0.05 0.14 24.54; -6.04 3.36 24.31; 0.05 2.32 23.59; -6.04 5.87 23.59; -6.03 3.51 21.93; 0.05 -0.08 21.94; 0.04 2.45 21.21; -6.05 5.69 20.99; 0.05 4.64 20.22; -6.04 1.11 20.36; -6.09 5.96 18.59; -8.06 1.93 18.69; 0.05 4.77 17.88; -6.03 0.98 17.74; 0.03 6.97 16.42; -6.00 3.40 17.86; -3.14 4.43 6.00; -4.66 4.87 8.08; -3.14 4.43 10.29; -4.66 4.92 12.52; -3.07 4.42 14.55; -4.15 0.01 6.00; -5.67 0.45 8.08; -4.15 0.01 10.30; -5.68 0.46 12.50; -4.12 0.02 14.86; -5.17 2.66 6.00; -6.69 3.10 8.08; -5.16 2.67 10.29; -6.69 3.08 12.48; -5.22 2.64 14.59; -6.18 5.31 6.00; -7.70 5.76 8.08; -6.18 5.32 10.29; -7.71 5.77 12.51; -6.14 5.26 14.54; -7.20 0.89 6.00; -0.60 1.33 8.08; -7.19 0.88 10.29; -0.60 1.31 12.48; -7.29 0.95 14.68; -0.09 3.54 6.00; -1.61 3.99 8.08; -0.09 3.55 10.29; -1.62 4.02 12.47; -0.10 3.52 14.56; -1.11 6.20 6.00; -2.63 6.64 8.08; -1.11 6.20 10.29; -2.63 6.64 12.49; -1.03 6.14 14.70; -2.12 1.77 6.00; -3.64 2.22 8.08; -2.12 1.78 10.28; -3.67 2.19 12.49; -2.18 1.80 14.48"}, "run_times": ["structure search with the learned potential PET-MAD and D3 (124 atoms): 186 s on 16 vCPUs (AMD EPYC).", "r²SCAN+rVV10 relaxation of the stack in our DFT code (124 atoms): 1,384 s on 16 vCPUs (AMD EPYC).", "r²SCAN+rVV10 gating of the stack with frozen ions in our DFT code (124 atoms): 506 s on 32 vCPUs (AMD EPYC).", "r²SCAN+rVV10 gating of the stack with relaxed ions in our DFT code (124 atoms): 2,679 s on 60 vCPUs (Intel Xeon).", "r²SCAN+rVV10 dielectric response of the bulk crystal in our DFT code (6 atoms): 29 s on 16 vCPUs (AMD EPYC)."]}